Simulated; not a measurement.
{"formula": "Sn5TeSe4", "space_group": "I4", "property": "surface energy and band edges", "of": {"face": "(1 0 0)", "termination": "Se, with Sn at 0.12 Å beneath it as cut"}, "method": {"name": "r²SCAN+rVV10 on a slab, with HSE06 for the band edges that are marked so", "program": "dft", "known_error": "In our tests on ten faces, ionisation energies were on average 0.4 eV off in HSE06 and 0.8 in r²SCAN, and up to 1.1 and 1.7 too low (MgO), and seven faces' affinities 0.3 and 0.4 eV off on average, and up to 0.9 and 1.2; the surface energy is untested."}, "notes": ["The cut breaks 10.2 Sn–Se (2.91 to 3.01 Å) and 3.4 Sn–Te (3.13 Å) bonds per nm², for the two new faces together.", "The slab is bare and stoichiometric. A learned potential (PET-OMat) chose its cut and starting positions, from which r²SCAN+rVV10 relaxed it, with its middle held. A reconstruction may have been missed.", "The remaining notes are on the crystal's structure and ground state.", "The ground state's two gaps alone don't show whether spin–orbit coupling has inverted the bands.", "With spin–orbit coupling a gap in r²SCAN+rVV10 is usually too narrow, unless the bands are inverted, so it needn't be nearer the real one than the gap without."], "caution": "Some of these results are doubtful; see the notes after them.", "structure": {"cell": {"a": 9.589, "c": 6.144}, "sites": [["Sn", "2a", 0, 0, 0], ["Sn", "8c", 0.1083, 0.3071, 0.5275], ["Te", "2a", 0, 0, 0.489], ["Se", "8c", 0.1074, 0.2948, 0.9859]], "relaxed_in": "r²SCAN+rVV10", "starting_structure": "a calculated one from the Alexandria database", "slab": {"atoms": 50, "thickness_A": 24.0, "surface_cell": {"a": 6.14, "b": 9.59, "gamma": 90.0}}}, "values": {"surface_energy_J_per_m2": 0.35, "ionisation_energy_eV": 4.41, "electron_affinity_eV": 3.96, "ionisation_energy_hse06_eV": 4.42, "electron_affinity_hse06_eV": 3.87, "gap_at_face_eV": 0.45, "tensile_surface_stress_averaged_over_directions_N_per_m": -0.4, "outer_atoms_move_out_from_slab_middle_A": {"Se": -0.3}}, "ground_state": {"method": "r²SCAN+rVV10", "program": "dft", "energy_above_hull_meV_per_atom": 44, "magnetic_order": "none"}, "notes_on_the_results": {"notes": ["The final run, on a finer mesh than the relaxation's, leaves forces of up to 0.08 eV/Å, so the moves are rough.", "The values leave out spin–orbit coupling, which takes the crystal's gap from 0.45 to 0.28 eV, and can move both band edges. If it inverts the bands, the real face may have states that cross the gap.", "Another cut of this face gives 0.33 J/m².", "The remaining notes are on the crystal's structure and ground state.", "In r²SCAN+rVV10, a gap as narrow as this crystal's is often half the real one, or less."]}, "run_times": {"this_property": ["The learned potential PET-OMat, first guess at the structure, which DFT may not use (10 atoms): 14 s on 4 vCPUs (Intel Xeon).", "The learned potential PET-OMat, screening and relaxations of candidate slabs, 3 runs (at most 128 atoms): from 57 s (1 face) to 3.0 min (14 faces) on 16 vCPUs, summing to 5.7 min.", "r²SCAN+rVV10 relaxation in a fixed cell, 9 runs (cell with vacuum): from 31 s (30 atoms, 12 k-points, 7 steps) to 3.4 min (100 atoms, 8 k-points, 6 steps) on 16 vCPUs, summing to 14 min.", "r²SCAN+rVV10 single point, 15 runs: from 13 s (30 atoms, 6 k-points, cell with vacuum) to 2.6 min (100 atoms, 10 k-points, cell with vacuum) on 16 vCPUs, summing to 11 min.", "r²SCAN+rVV10 single point, 3 runs (10 atoms): from 13 s (5×5×5 k-mesh) to 36 s (120 k-points) on 4 vCPUs (AMD EPYC), summing to 81 s.", "r²SCAN+rVV10 single point with band energies, 4 runs (cell with vacuum): from 90 s (50 atoms, 15 k-points, bands at 14 k-points) to 5.2 min (100 atoms, 10 k-points, bands at 10 k-points) on 16 vCPUs (AMD EPYC), summing to 11 min.", "r²SCAN+rVV10 single point with band energies (10 atoms, 81 k-points, bands at 1 k-point): 7 s on 4 vCPUs (AMD EPYC).", "HSE06 single point with band energies (10 atoms, 81 k-points, bands at 3 k-points): 44 s on 16 vCPUs (Intel Xeon).", "HSE06 single point, 4 runs (cell with vacuum): from 83 s (30 atoms, 6 k-points) to 4.6 min (40 atoms, 9 k-points) on 16 vCPUs (AMD EPYC), summing to 13 min.", "Together these used 15 vCPU-hours.", "These runs were for 5 cuts of its faces together."]}}